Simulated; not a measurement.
{"formula": "Zr3Mn2In3", "space_group": "P-62m", "property": "orbital make-up of the electronic states", "method": {"name": "r²SCAN, with Löwdin's projections of the states", "program": "our DFT code", "known_error": "In our tests on 61 crystals, our DFT code and VASP agreed within 0.05 eV on a centre and 1 point on a share nine times in ten, but another choice of orbitals often changes a share by 10 to 60% of itself, and typically moves a centre by 0.1 eV, or by 0.3 for an early metal's d and 0.7 for a metal's p."}, "notes": ["Our DFT code projects the states on free atoms' orbitals, made orthogonal by Löwdin's method, and our own script averages over energy, so counts and shares are approximate.", "A shell's centre is the mean energy of the middle 80% of its filled states, over all its element's atoms, and its marks are the means around their 10% and 90% points. Its count includes its share of the bonds, so a formally empty shell has one too.", "Energies are from the Fermi level, and states are counted down to −12 eV, or −17 for Zr 4d, In 5s and In 5p. A shell may have gaps between its marks, so its centre is a mean and needn't be a level. Weight in a distant band can pull a mark far out, and the centre too.", "Densities of states are of both spins, and are converged to about 5%, except beside narrow peaks and in dips. Those at the Fermi level are averaged over about 0.1 eV, so beside a steep edge they take in its tail.", "The rest of the states lies in shells that aren't named, such as most elements' outer s, or in no orbital, as between the atoms. Most metals' empty p shells aren't projected on, so their neighbours' counts and shares take in part of that weight.", "These states are calculated without spin–orbit coupling, which would split In 5p.", "The remaining notes are on the crystal's structure and ground state.", "r²SCAN can give a metal moments that are too large, or that the real one lacks, and can choose the wrong order."], "values": {"filled_shells": {"Zr 4d": {"electrons_per_atom": 3.2, "centre_eV": -1.77, "lower_mark_eV": -4.4, "upper_mark_eV": -0.3}, "Mn 3d": {"electrons_per_atom": 5.6, "centre_eV": -2.6, "lower_mark_eV": -3.5, "upper_mark_eV": -0.8}, "In 5s": {"electrons_per_atom": 1.1, "centre_eV": -6.05, "lower_mark_eV": -8.2, "upper_mark_eV": -2.7}, "In 5p": {"electrons_per_atom": 2.3, "centre_eV": -2.68, "lower_mark_eV": -6.2, "upper_mark_eV": -0.6}}, "states_at_the_fermi_level_per_eV_per_atom": 0.46, "mean_states_per_eV_per_atom_in_ranges_from_the_fermi_level": {"−1.5 to 0 eV": 0.79, "−0.3 to 0 eV": 0.66, "0 to 0.3 eV": 0.39, "0 to 1.5 eV": 0.66}, "shares_at_the_fermi_level_percent": {"Zr 4d": 52, "Mn 3d": 21, "In 5p": 17, "In 5s": 2, "the rest": 8}, "states_at_the_fermi_level_per_eV_per_atom_of_its_element": {"Zr 4d": 0.63, "Mn 3d": 0.39, "In 5s": 0.024, "In 5p": 0.21}}, "structure": {"cell": {"a": 7.404, "c": 3.429}, "sites": [["Zr", "3f", 0.417, 0, 0], ["Mn", "2d", "1/3", "2/3", 0.5], ["In", "3g", 0.7621, 0, 0.5]], "relaxed_in": "r²SCAN", "starting_structure": "a calculated one from the Alexandria database"}, "ground_state": {"method": "r²SCAN", "program": "our DFT code", "energy_above_hull_meV_per_atom": 48, "magnetic_order": "ferromagnetic"}, "notes_on_the_results": {"notes": ["Within 1.5 eV of the Fermi level the density of states, per eV and atom and averaged over about 0.1 eV, is highest (1.09) at −0.65 eV. Within 1.5 eV of the Fermi level it is lowest (0.37) at +0.20 eV."]}, "run_times": {"this_property": ["Our DFT code, r²SCAN single point with density of states (8 atoms, 360 k-points, 1,900-point k-mesh for the density of states, spin-polarised): 50 s on 16 vCPUs (AMD EPYC)."]}}